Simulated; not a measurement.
{"formula": "V3GaAl", "space_group": "C2/m", "property": "magnetic ground state among collinear orders", "method": {"name": "r²SCAN", "program": "dft", "known_error": "On metals of V to Ni other than oxides and halides in our tests, it told rightly whether a magnet has a net moment or is an antiferromagnet in 82 of 96, made strong magnets' net moments 14% too large on average, and gave moments to 13 of 22 that have no magnetic order. Its competing phases and elements may have used any of our builds. Put on one zero, their energies agreed within 0.13 meV per atom in nine of ten, but about one magnetic run in fifty ended in another state."}, "notes": ["The moments are spins alone, and a site's is that within a sphere whose radius is about 0.4 of its atom's shortest bond.", "A label such as V1 counts that element's sites, in the structure's order.", "Plain r²SCAN's moments in the antiferromagnetic metals that we tested were about right where the measured ones are large, but 1 to 2 μB too high where those are about 2 μB or less. Plain r²SCAN also gives moments, small or large, to many metals that have no magnetic order.", "r²SCAN's large moments on V made several metals' volumes over 5% too large in our tests."], "caution": "Some of these results are doubtful; see the notes after them.", "values": {"magnetic_order": "antiferromagnetic", "kind_of_order_is_decided_in_this_method": true, "net_moment_μB_per_formula_unit": 0.0, "site_moments_μB": {"V1": [1.4, -1.4], "V2": [1.54, -1.54], "V3": [1.45, -1.45]}, "list_of_orders": [{"order": "the ground state's order (spins opposed in all of the V3–V3 pairs at 2.53 Å, all of the V1–V3 pairs at 2.62 Å, none of the V1–V1 pairs at 2.62 Å and all of the V2–V3 pairs at 2.66 Å)", "energy_meV_per_magnetic_atom": -80}, {"order": "spins opposed in all of the V3–V3 pairs at 2.53 Å, all of the V1–V3 pairs at 2.62 Å, all of the V1–V1 pairs at 2.62 Å and none of the V2–V3 pairs at 2.66 Å (0.7 to 1.2 μB on V)", "energy_meV_per_magnetic_atom": -16.9}, {"order": "spins opposed in none of the V3–V3 pairs at 2.53 Å, all of the V1–V3 pairs at 2.62 Å and none of the V1–V1 pairs at 2.62 Å (0.8 μB on only 2/3 of the V)", "energy_meV_per_magnetic_atom": -0.7}, {"order": "parallel spins (0.2 to 0.6 μB on V)", "energy_meV_per_magnetic_atom": 0}]}, "structure": {"cell": {"a": 12.328, "b": 4.46, "c": 5.312, "beta": 100.33}, "sites": [["V", "4i", 0.0051, 0, 0.2555], ["V", "4i", 0.2051, 0, 0.5734], ["V", "4i", 0.4049, 0, 0.8624], ["Ga", "4i", 0.4026, 0, 0.3691], ["Al", "4i", 0.2009, 0, 0.0766]], "relaxed_in": "r²SCAN", "starting_structure": "a calculated one from the Alexandria database"}, "ground_state": {"method": "r²SCAN", "program": "dft", "energy_above_hull_meV_per_atom": 53}, "notes_on_the_results": {"notes": ["By their coarse meshes of k-points, the list's energies can be several meV off.", "Spins are opposed in all of the V3–V3 pairs at 2.53 Å and in all of the V1–V3 pairs at 2.62 Å.", "This is the lowest state found from 48 collinear starts. The list's distances and energies, per V, are from rougher runs with fewer k-points, on one structure close to the final one. With the two compared states relaxed and with the full k-points, this state lies 47 meV per V below parallel spins."]}}